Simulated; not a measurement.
{"property": "adsorption energy", "adsorbate": "AcOH", "adsorbate_name": "acetic acid", "adsorbate_formula": "C2H4O2", "surface": "TiN(111), with a full layer of O in the places of the next N, and H on one O in three", "series": ["Adsorption of the carboxylic acids, RCOOH, on TiN(111), with a full layer of O in the places of the next N, and H on one O in three, changing the group R", "Adsorption of AcOH on the metals, nitrides and oxides that meet in selective deposition, changing the surface", "Adsorption of AcOH on TiN(111), changing how the surface is ended"], "definition": "The energy of the slab with one adsorbate, less those of the relaxed clean slab and the free adsorbate, so that a negative one means binding. It has no zero-point, thermal or spin–orbit term.", "method": "Plane-wave PAW DFT, with a dipole correction and Gaussian smearing of 0.2 eV, extrapolated to none. r²SCAN+rVV10 relaxed the slabs at a cutoff of 570 eV with a shifted 2×2 mesh, and their energies are single points with a shifted 3×3 mesh. rev-vdW-DF2 and vdW-DF2 each relaxed the lowest structure and its references again, with no search of its own (so a looser form may be lower in it) and with the slab scaled to its own lattice, at 510 eV (570 for vdW-DF2). The free adsorbate is in a box, at Γ with 0.01 eV of smearing. The DFT code's cutoffs are the middle of a smooth edge, and its single points have its search for lower electronic states. The slab's runs have no spin.", "slab": "The slab was cut from the bulk crystal, with 7 atomic layers, of which 4 are Ti. The lowest 3 are held at the bulk's places. A held layer of O covers its back. Its cell has 48 Ti, 36 N, 24 O and 4 H, and one adsorbate on one side, which is 1.08 per nm².", "search": "The learned potential PET-MAD with D3 and another learned potential proposed poses from 240 starts and 48 further moves. DFT took a few steps in 10 trials, and went on to relax 5. The search was for the whole molecule, and didn't look for its reactions, whose products may lie much lower. Starts were put in contact, so a barrier may lie between the gas and a structure here.", "known_errors": "This sort of face wasn't checked against measurements. On others r²SCAN+rVV10 mostly bound small adsorbates too strongly, with mean errors of 23% for atoms, radicals and CO on bare metals, 31% for other molecules there and 41% on bare conducting compounds. Against the RPA on its own structures, on Cu, Ru, Mo and TiN, r²SCAN+rVV10 bound molecules more strongly by 0.42 eV on average (44%, in 38 cases), and atoms and radicals by 0.45 eV (12%, in 17). rev-vdW-DF2 did so by 21% and 13%. In 70 random cases, two searches that were at least as thorough as this one differed by over 0.05 eV in five (by up to 1.2 eV, or about 50%), and in a sixth only one of them found a minimum with the molecule whole. So a lower structure is missed in a few per cent or more. In 25 cases, 1.3 to 2 times the area moved the energy by 0.02 eV on average (1%), and 0.19 at most. On ten metallic faces two more held layers moved CO's and O's energies by 0.06 eV on average (2%), and by 0.13 at most.", "notes": ["The full, ordered layer is an idealised ending."], "adsorption_energy_eV": {"r²SCAN+rVV10": -0.97, "rev-vdW-DF2": -0.89, "vdW-DF2": -0.79}, "agreement": "The 3 functionals agree on the sign. They span 0.18 eV, or 19% of r²SCAN+rVV10's value.", "log10_of_the_desorption_rate_per_s": {"about": "Only an estimate, which takes the binding energy for the barrier. Its prefactor of 1e16 per second is assumed, and could be off by two or three powers of ten. Each 0.1 eV of error in the energy is about another, and r²SCAN+rVV10 mostly binds too strongly, so the true rate is probably higher, and may lie outside the range. A reaction may come first.", "150 °C": {"r²SCAN+rVV10": 4, "range_over_the_functionals": [4, 7]}, "300 °C": {"r²SCAN+rVV10": 7, "range_over_the_functionals": [7, 9]}}, "in_r²SCAN+rVV10": {"geometry": {"about": "A bond here is a distance within 0.4 Å of the sum of two covalent radii, or 0.3 Å with H.", "binding": "No atom of it is within bonding distance of the surface. It donates 1 hydrogen bond and accepts 1 hydrogen bond.", "hydrogen_bonds_ang": [{"adsorbate O–H···O": 1.58}, {"surface O–H···O": 1.66}], "height_of_its_lowest_O_over_the_outermost_O_ang": 2.28, "its_most_changed_bonds_free_and_adsorbed_ang": {"O–H": [[0.968, 1.012]], "C–O": [[1.356, 1.324], [1.203, 1.22]], "C–H": [[1.09, 1.093], [1.091, 1.089], [1.085, 1.085]]}, "largest_move_in_the_slab_but_for_H_ang": {"Ti": 0.05}, "shortest_distance_to_its_periodic_images_ang": 7.86}, "parts_of_the_energy_eV": {"straining_the_slab": 0.1, "straining_the_adsorbate": 0.1, "joining_the_two_in_those_shapes": -1.17}, "rVV10's_term_within_the_whole_eV": -0.23, "bader_charges_e": {"net_on_the_adsorbate's_atoms": -0.01, "at_its_closest_bonds_before_and_after": {"adsorbate H (which had bonds to 1 O)": [0.59, 0.65], "surface O (which had bonds to 3 Ti)": [-1.23, -1.28], "surface H (which had bonds to 1 O)": [0.61, 0.67], "adsorbate O (which had bonds to 1 C)": [-1.23, -1.25]}}, "dipole_of_the_free_adsorbate_debye": 1.77, "work_function_clean_and_covered_eV": [3.53, 3.53], "d_band_centre_of_the_clean_site_from_the_fermi_level_eV": {"Ti": 0.76}, "other_relaxed_structures": [{"binding": "No atom of it is within bonding distance of the surface. It accepts 1 hydrogen bond.", "energy_from_the_same_zero_eV": -0.61}], "structure": {"about": "In Å, from the slab's nearest atom, with z along the outward normal.", "cell_ang": [[10.347, 0.0, 0.0], [-5.174, 8.961, 0.0], [0.0, 0.0, 31.0]], "adsorbate": ["C -0.14 -2.67 3.90", "C 0.38 -1.77 2.83", "O 1.55 -1.74 2.48", "O -0.58 -1.02 2.29", "H -0.79 -2.12 4.58", "H 0.69 -3.12 4.44", "H -0.74 -3.45 3.43", "H -0.23 -0.54 1.47"], "nearest_atoms_of_the_slab": ["O 0.00 0.00 0.00", "H 2.32 -1.51 1.03", "H -2.49 -1.47 1.05", "O 2.57 -1.49 0.07", "O 0.00 -2.97 -0.03", "O -2.58 -1.48 0.09", "Ti 0.80 -1.49 -1.09", "Ti -1.70 0.08 -1.06", "Ti 0.90 1.44 -1.05", "O -2.58 1.50 -0.03", "H 0.00 -5.99 1.05", "H -0.01 3.00 1.05", "O 2.58 1.50 -0.03", "O 0.00 2.99 0.09", "Ti -1.68 -3.04 -1.05", "O 2.58 -4.48 -0.03", "N -0.88 -1.49 -2.24"]}}, "as_the_other_functionals_relaxed_it": {"rev-vdW-DF2": {"lattice_longer_by_percent": 0.1, "distance_from_its_H_to_Ti_ang": 2.93}, "vdW-DF2": {"lattice_longer_by_percent": 2.5, "distance_from_its_H_to_Ti_ang": 3.11}}, "orbital_levels_from_the_vacuum_eV": {"about": "An empty level within 1.2 eV of the vacuum is left out.", "r²SCAN+rVV10": {"free_adsorbate": {"highest_filled": -6.82}}}, "runs_below": "They are those on the slab with its adsorbate, and any that ran out of memory. The references' had like inputs, and are left out with their warnings. The first steps were stopped after six on purpose, which the DFT code can call a failure.", "run_times": ["relaxations with a learned potential, and not DFT (120 atoms): 32 s on one shared H100.", "search for poses with the learned potential PET-MAD-S 1.6.0 and D3 (120 atoms): 998 s on 16 vCPUs (Intel Xeon).", "r²SCAN+rVV10 first steps from several poses in the DFT code, 3 runs (120 atoms): 347 to 802 s each on 8 vCPUs (AMD EPYC).", "r²SCAN+rVV10 relaxation, 5 runs (120 atoms): 83 to 430 s each on 8 vCPUs (AMD EPYC).", "run in the DFT code that needed more memory, 2 runs: 444 to 527 s each on 8 vCPUs (AMD EPYC).", "r²SCAN+rVV10 single point (120 atoms): 292 s on 16 vCPUs (AMD EPYC).", "r²SCAN+rVV10 single point, 3 runs (120 atoms): 386 to 528 s each on 8 vCPUs (AMD EPYC).", "rev-vdW-DF2 relaxation (120 atoms): 390 s on 8 vCPUs (AMD EPYC).", "rev-vdW-DF2 single point (120 atoms): 112 s on 8 vCPUs (AMD EPYC).", "vdW-DF2 relaxation (120 atoms): 622 s on 8 vCPUs (AMD EPYC).", "vdW-DF2 single point (120 atoms): 87 s on 16 vCPUs (AMD EPYC)."]}